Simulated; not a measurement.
{"formula": "CsSbS2", "space_group": "P2_1/c", "property": "effective masses", "method": {"name": "r²SCAN+rVV10 without spin–orbit coupling or phonons, as the bare bands' conductivity masses, averaged over each edge's carriers at 300 K", "program": "The DFT code and BoltzTraP2 26.3.1", "known_error": "In our tests against HSE06 with spin–orbit coupling, r²SCAN's mean masses were 8% off for the electrons of 12 semiconductors and 13% off for the holes of nine, which were mostly too light."}, "notes": ["A carrier's mass is the harmonic mean over directions.", "The distance to the next band is the least at one k-point, among the states within 0.1 eV of the edge.", "Spin–orbit coupling on its heavy atoms can change the masses markedly.", "Coordinates of k are in the reciprocal axes of the conventional cell.", "The remaining notes are on the crystal's structure and ground state.", "The gap in r²SCAN+rVV10 is typically 20 to 30% too narrow, by our tests."], "structure": {"cell": {"a": 7.539, "b": 9.802, "c": 7.121, "beta": 102.32}, "sites": [["Cs", "4e", 0.1564, 0.0688, 0.2896], ["Sb", "4e", 0.4059, 0.6675, 0.3617], ["S", "4e", 0.1849, 0.7452, 0.547], ["S", "4e", 0.3174, 0.0655, 0.8019]], "relaxed_in": "r²SCAN+rVV10", "starting_structure": "a measured one from the Crystallography Open Database"}, "values": {"electron_mass_mₑ": 0.64, "electron_masses_by_direction_mₑ": {"along c": 0.25, "along b": 1.7, "normal to the bc plane": 8.8}, "electron_density_of_states_mass_mₑ": 1.7, "effective_density_of_conduction_states_at_300_K_per_cm3": 5.6e+19, "conduction_bottom_at": "near k = (0.33, 0, 0)", "distance_to_the_next_conduction_band_eV": 0.23, "hole_mass_mₑ": 2.0, "hole_masses_by_direction_mₑ": {"normal to the ab plane": 1.4, "along b": 1.7, "along a": 4.5}, "hole_density_of_states_mass_mₑ": 4.0, "effective_density_of_valence_states_at_300_K_per_cm3": 2e+20, "valence_top_at": "near k = (0.05, 0, 0.34)", "distance_to_the_next_valence_band_eV": 0.0}, "ground_state": {"method": "r²SCAN+rVV10", "program": "dft", "energy_above_hull_meV_per_atom": 0, "magnetic_order": "none"}, "run_times": {"this_property": ["r²SCAN+rVV10 single point with band energies, 6 runs (16 atoms, 20 k-points): from 9 s (bands at 40 k-points) to 36 s (bands at 320 k-points) on 16 vCPUs (AMD EPYC), summing to 2.7 min.", "r²SCAN+rVV10 single point with band energies (16 atoms, 20 k-points, bands at 2 k-points): 19 s on 4 vCPUs (AMD EPYC).", "BoltzTraP2, band interpolation and Boltzmann transport (16 atoms, 6 bands, 780 irreducible k-points): 24 s on 4 vCPUs (AMD EPYC).", "Together these used 47 vCPU-minutes."]}}